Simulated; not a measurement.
{"case": "F as an interstitial at the interface of TiC(111) on 4H-SiC(0001)", "method": "The results below are calculated by density functional theory, and not measured. Each follows the name of its functional. The learned potential PET-MAD relaxed 124 starting structures. From its lowest, the roomiest holes and displacements of the best, r²SCAN in our DFT code (PAW, 500 eV, Gaussian smearing of 0.1 eV) relaxed 21 to 0.02 eV/Å on a shifted 4×4 k-mesh, and gave the listed sites' values on 8×8. The slab has a dipole correction. Its two ends are held, at the distance that PET-MAD's relaxation or else the clean cell gave, unless r²SCAN's stress across it was over 0.3 GPa and so reset that. HSE06, also in our DFT code, ran on the whole cell at r²SCAN's structures. Its value is its difference from r²SCAN on 5×5, added to r²SCAN's. Taking that on 4×4 instead moves the energies and shifts that are given by up to 0.01 eV. For 3 of HSE06's sites our DFT code warned that a state with a gap or unpaired electrons might lie lower, which wasn't pursued. Band edges are the bulk crystal's in the same functional, placed in the cell by the potential at its atoms. For the lower density, only each region's lowest site, and any undistorted rival of a distorted one, were relaxed again by r²SCAN in a wider cell, with spin where they had it and values on 3×3. The meshes leave a change of under about 0.03 eV between the densities unresolved. A site has spin only where a moment is given. Nothing has spin–orbit coupling.", "check_against_measurements": "Too few measurements were found to check this method on compounds: r²SCAN missed 5 measured shifts of the barrier, all but one by hydrogen at an unknown density, by 0.06 eV (root mean square), against 0.14 eV for guessing no change. At contacts on Si and Ge the same method failed its checks of both segregation energies and shifts. No measurement tested a segregation or partition energy at a contact on a compound, which site is lowest, the barriers themselves, or any value in HSE06 or at the lower density.", "numerical_checks": "In 24 cases at contacts, r²SCAN single points in VASP came within 0.08 eV of our DFT code's for one segregation energy each and any shift, and a finer k-mesh moved those by up to 0.04 eV. A longer search found no lower site for that energy but for a form of Se in Si that only a dense sheet can take. A slab thinner by a fifth moved four dopants' energies at one contact by up to 0.07 eV from the semiconductor's interior and 0.13 eV from the metal's.", "limits": "This is one ordered interface at 0 K, with one dopant atom in each cell. It has no steps, dislocations, vacancies, clusters or second phases, which can dominate a real sample, and nothing tests whether so much of the dopant would dissolve.", "interface": "Calculated figures here are r²SCAN's, unless another method is named. TiC (rock salt, space group Fm-3m, with a = 4.33 Å before straining) is laid with its (111) face on 4H-SiC(0001), and its [−1 0 1] direction along the semiconductor's [1 1 −2 0]. The semiconductor has r²SCAN's own lattice, and the contact is strained to fit it, by +0.6% both along that direction and across it. That leaves it under a mean tension of 2.2 GPa, which a relaxed film lacks. That stress lowers a dopant's energy inside the contact by about 0.07 eV for each 5 Å³ that it adds, and does the opposite for one that shrinks the crystal. This orientation was picked because it fits a small cell, and needn't be the one in which a real film grows. The 4H-SiC ends in a plane of 4 Si. The next plane has 4 Ti, and the one over it 4 C. The bonds from the semiconductor to the contact, up to 1.2 times the sum of the covalent radii, are 12 Si–Ti of 2.71 Å and 4 C–Ti of 2.68 Å. The slab has 23 Å of the semiconductor under 16 Å of the contact. The contact's far face is held on the strained crystal's sites, and is bare. Hydrogen closes every bond of the semiconductor's far face. A thick or doped crystal would screen the semiconductor's polarisation, but this slab doesn't, so an electron's energy falls by 0.025 eV for each Å of depth. The learned potential PET-MAD searched over where the contact begins and how the two lie, and r²SCAN relaxed 3 of its lowest structures. The lowest of those was taken, with chemical potentials in the middle of their range. Short anneals with that potential then found no lower arrangement of the same atoms. The search may have missed a lower structure, and kept only abrupt ones, so any mixing or further reaction of the two crystals is left out. The structure wasn't compared with a measured one.", "definitions": "The segregation energy is that of the cell with F on the lowest site found at the interface, less that with it on the lowest found in one side's interior, both as an interstitial. It is negative where the dopant prefers the interface, which reaches from about 2.6 Å under the boundary to 4.1 Å over it. The boundary is the height at which 4H-SiC, below, meets TiC. The energies in sites count from that lowest site at the interface. Every cell is neutral and has one dopant, so in an interior too the dopants form a sheet. Its carriers can pass to the other side, 1 to 2 nm away, so that reference isn't a bulk crystal's at a set Fermi level. The shift is the doped cell's barrier for electrons less the clean cell's, from the electrostatic potential at the deep atoms of each side, so that it includes any band bending in the first 1 to 2 nm. The barrier for holes changes by as much the other way. A barrier lies between the Fermi level and a band edge of bulk 4H-SiC, and is negative where the Fermi level is in that band. It wasn't tried in place of C, Si or Ti, where it may lie lower.", "warnings": ["Inside 4H-SiC the dopant trades some charge with TiC, which lowers that reference by an amount that depends on its depth and density.", "Some of these results are doubtful; see the notes after them."], "dopant_density_in_1e14_per_cm2": 3.05, "segregation_energy_eV": {"from the interior of 4H-SiC": {"r2SCAN": -4.24, "HSE06": -4.23}, "from the interior of TiC": {"r2SCAN": -1.68, "HSE06": -1.75}}, "electron_barrier_shift_eV": {"r2SCAN": -0.33, "HSE06": -0.41}, "lowest_site_at_the_interface": {"relaxed_in": "r2SCAN", "place": "the interface", "sort": "as an interstitial", "height_over_the_boundary_A": 0.1, "neighbours": "1 Si at 1.70 Å and 3 Ti at 2.16 to 2.17 Å"}, "partition_energy_eV": {"inside TiC less inside 4H-SiC": {"r2SCAN": -2.56, "HSE06": -2.48}}, "barriers_eV": {"r2SCAN": {"clean": {"for electrons": 1.07, "for holes": 1.53}, "doped": {"for electrons": 0.74, "for holes": 1.86}}, "HSE06": {"clean": {"for electrons": 1.27, "for holes": 1.87}, "doped": {"for electrons": 0.86, "for holes": 2.28}}}, "at_a_lower_density_in_r2SCAN": {"dopant_density_in_1e14_per_cm2": 0.76, "segregation_energy_eV": {"from the interior of 4H-SiC": -3.26, "from the interior of TiC": -0.65}, "electron_barrier_shift_eV": -0.02, "neighbours_at_the_interface": "1 Si at 1.68 Å and 3 Ti at 2.14 Å"}, "sites": [{"relaxed_in": "r2SCAN", "place": "the interior of 4H-SiC", "sort": "as an interstitial", "height_over_the_boundary_A": -15.5, "neighbours": "3 Si at 1.88 Å", "counts_as_the_interface": false, "energy_eV": {"r2SCAN": 4.24, "HSE06": 4.23}, "raises_the_upper_ends_levels_against_the_lowers_by_eV": {"r2SCAN": -2.08}}, {"relaxed_in": "r2SCAN", "place": "the interface", "sort": "as an interstitial", "height_over_the_boundary_A": -2.5, "neighbours": "1 Si at 1.58 Å", "largest_move_of_another_atom_A": 0.9, "counts_as_the_interface": true, "energy_eV": {"r2SCAN": 3.17}, "electron_barrier_shift_eV": {"r2SCAN": -0.44}}, {"relaxed_in": "r2SCAN", "place": "the interface", "sort": "as an interstitial", "height_over_the_boundary_A": 0.0, "neighbours": "3 Ti at 2.09 Å", "counts_as_the_interface": true, "energy_eV": {"r2SCAN": 1.11}, "electron_barrier_shift_eV": {"r2SCAN": 0.4}}, {"relaxed_in": "r2SCAN", "place": "the interface", "sort": "as an interstitial", "height_over_the_boundary_A": 0.1, "neighbours": "1 Si at 1.70 Å and 3 Ti at 2.16 to 2.17 Å", "counts_as_the_interface": true, "energy_eV": {"r2SCAN": 0.0, "HSE06": 0.0}, "electron_barrier_shift_eV": {"r2SCAN": -0.33, "HSE06": -0.41}}, {"relaxed_in": "r2SCAN", "place": "the interior of TiC", "sort": "as an interstitial", "height_over_the_boundary_A": 7.0, "neighbours": "3 Ti at 2.10 to 2.15 Å", "largest_move_of_another_atom_A": 1.9, "counts_as_the_interface": false, "energy_eV": {"r2SCAN": 1.68, "HSE06": 1.75}}, {"relaxed_in": "r2SCAN", "place": "the interior of TiC", "sort": "as an interstitial", "height_over_the_boundary_A": 7.3, "neighbours": "3 Ti at 2.12 Å", "largest_move_of_another_atom_A": 1.9, "counts_as_the_interface": false, "energy_eV": {"r2SCAN": 1.74}}], "change_in_an_electrons_potential_energy": {"about": "In r²SCAN, with the dopant on that lowest site: the median over the other atoms in slices of 4 Å, against the deep atoms of 4H-SiC.", "height_over_the_boundary_A": [-24, -22, -18, -14, -10, -6, -2, 2, 6, 10, 14, 17], "eV": [0.0, 0.0, 0.0, 0.0, 0.0, -0.01, -0.01, 0.16, 0.26, 0.33, 0.34, 0.33]}, "structures": {"about": "Cartesian positions in Å, both relaxed in r²SCAN. The doped one has the lowest site at the interface, and began from PET-MAD's relaxed structure. Atoms count from 1.", "cell": [[6.1552, 0.0, 0.0], [-3.0776, 5.3306, 0.0], [0.0, 0.0, 55.4776]], "boundary_z": 31.88, "held_atoms": [1, 2, 9, 10, 17, 18, 25, 26, 33, 34, 35, 36, 118, 119, 125, 126, 132, 133, 139, 140], "clean": ["C -0.002 3.590 7.600", "Si 1.537 4.479 8.190", "C 1.535 4.480 10.076", "Si -0.004 0.038 10.712", "C -0.007 0.039 12.604", "Si 1.532 4.482 13.233", "C 1.530 4.483 15.118", "Si -0.009 3.595 15.754", "C 1.537 0.925 7.600", "Si 3.076 1.813 8.190", "C 3.074 1.815 10.076", "Si -1.543 2.703 10.712", "C -1.545 2.705 12.604", "Si 3.071 1.816 13.233", "C 3.069 1.817 15.118", "Si 1.530 0.929 15.754", "C 3.076 3.590 7.600", "Si -1.540 4.479 8.190", "C -1.543 4.480 10.076", "Si 3.073 0.038 10.712", "C 3.071 0.039 12.604", "Si -1.546 4.482 13.233", "C -1.548 4.483 15.118", "Si 3.068 3.595 15.754", "C 4.615 0.925 7.600", "Si -0.002 1.813 8.190", "C -0.004 1.815 10.076", "Si 1.535 2.703 10.712", "C 1.532 2.704 12.604", "Si -0.007 1.816 13.233", "C -0.009 1.817 15.118", "Si 4.607 0.929 15.754", "H -0.002 3.590 6.500", "H 1.537 0.925 6.500", "H 3.076 3.590 6.500", "H 4.615 0.925 6.500", "C -0.011 3.596 17.646", "Si 1.527 4.484 18.274", "C 1.525 4.486 20.159", "Si -0.014 0.044 20.794", "C -0.017 0.045 22.686", "Si 1.522 4.487 23.314", "C 1.520 4.489 25.199", "Si -0.019 3.600 25.834", "C -0.022 3.602 27.727", "Si 1.516 4.491 28.352", "C 1.513 4.492 30.229", "Si -0.026 0.050 30.871", "C 4.605 0.930 17.646", "Si -0.012 1.819 18.274", "C -0.014 1.820 20.159", "Si 1.524 2.709 20.794", "C 1.522 2.710 22.686", "Si -0.017 1.822 23.314", "C -0.019 1.823 25.199", "Si 4.597 0.935 25.834", "C 4.594 0.937 27.727", "Si -0.022 1.825 28.352", "C -0.026 1.827 30.229", "Si 1.513 2.716 30.870", "Ti 1.511 4.494 32.909", "C 3.049 3.606 34.034", "Ti 3.048 0.053 35.343", "C 1.510 4.494 36.546", "Ti 1.509 0.941 37.797", "Ti -0.028 1.828 32.909", "C 1.510 0.940 34.034", "Ti -1.568 2.718 35.343", "C -0.029 1.829 36.546", "Ti 3.048 3.606 37.797", "C 3.066 3.596 17.646", "Si -1.551 4.484 18.274", "C -1.553 4.486 20.159", "Si 3.063 0.044 20.794", "C 3.061 0.045 22.686", "Si -1.556 4.487 23.314", "C -1.558 4.489 25.199", "Si 3.058 3.600 25.834", "C 3.056 3.602 27.727", "Si -1.561 4.491 28.352", "C -1.564 4.492 30.229", "Si 3.052 0.051 30.871", "C 1.527 0.930 17.646", "Si 3.066 1.819 18.274", "C 3.064 1.820 20.159", "Si -1.553 2.709 20.794", "C -1.556 2.710 22.686", "Si 3.061 1.822 23.314", "C 3.058 1.823 25.199", "Si 1.519 0.935 25.834", "C 1.517 0.937 27.727", "Si 3.055 1.825 28.352", "C 3.052 1.827 30.229", "Si -1.565 2.716 30.870", "Ti -1.567 4.494 32.909", "C -0.029 3.606 34.034", "Ti -0.030 0.053 35.343", "C -1.568 4.494 36.546", "Ti 4.587 0.941 37.797", "Ti 3.050 1.828 32.909", "C 4.588 0.940 34.034", "Ti 1.509 2.718 35.343", "C 3.049 1.829 36.546", "Ti -0.030 3.606 37.797", "C 1.513 2.716 39.039", "Ti -1.564 4.492 40.267", "C 3.052 0.050 39.039", "Ti -0.025 1.827 40.267", "C -1.565 2.716 39.039", "Ti 1.514 4.492 40.267", "C -0.026 0.051 39.038", "Ti 3.053 1.827 40.267", "C -0.021 3.601 41.528", "Ti -0.016 0.044 42.747", "C -1.553 4.486 44.020", "Ti 4.611 0.927 45.234", "C -0.009 0.040 46.515", "Ti 3.076 1.813 47.732", "C 4.615 0.924 48.978", "C 1.518 0.936 41.528", "Ti -1.554 2.710 42.747", "C -0.014 1.820 44.020", "Ti 3.073 3.592 45.234", "C -1.547 2.706 46.515", "Ti 1.538 4.478 47.732", "C 3.077 3.590 48.978", "C 3.057 3.601 41.528", "Ti 3.062 0.044 42.747", "C 1.525 4.486 44.020", "Ti 1.534 0.927 45.234", "C 3.069 0.040 46.515", "Ti -0.001 1.813 47.732", "C 1.538 0.924 48.978", "C 4.596 0.936 41.528", "Ti 1.523 2.710 42.747", "C 3.064 1.820 44.020", "Ti -0.005 3.592 45.234", "C 1.530 2.706 46.515", "Ti -1.540 4.478 47.732", "C -0.001 3.590 48.978"], "doped": ["C -0.002 3.590 7.230", "Si 1.537 4.479 7.820", "C 1.534 4.479 9.705", "Si -0.005 0.037 10.341", "C -0.008 0.037 12.232", "Si 1.530 4.479 12.860", "C 1.528 4.480 14.745", "Si -0.011 3.592 15.379", "C 1.537 0.925 7.230", "Si 3.076 1.813 7.820", "C 3.073 1.814 9.705", "Si -1.544 2.702 10.340", "C -1.547 2.703 12.232", "Si 3.069 1.814 12.860", "C 3.067 1.815 14.745", "Si 1.527 0.926 15.379", "C 3.076 3.590 7.230", "Si -1.540 4.479 7.820", "C -1.543 4.479 9.705", "Si 3.072 0.037 10.341", "C 3.070 0.037 12.232", "Si -1.547 4.479 12.860", "C -1.550 4.480 14.745", "Si 3.066 3.592 15.379", "C 4.615 0.925 7.230", "Si -0.002 1.813 7.820", "C -0.005 1.814 9.705", "Si 1.534 2.702 10.340", "C 1.531 2.703 12.232", "Si -0.008 1.814 12.860", "C -0.011 1.815 14.745", "Si 4.605 0.926 15.379", "H -0.002 3.590 6.130", "H 1.537 0.925 6.130", "H 3.076 3.590 6.130", "H 4.615 0.925 6.130", "C -0.014 3.592 17.271", "Si 1.524 4.481 17.898", "C 1.522 4.482 19.783", "Si -0.018 0.039 20.418", "C -0.020 0.041 22.309", "Si 1.519 4.481 22.936", "C 1.516 4.481 24.822", "Si -0.027 3.598 25.461", "C -0.031 3.600 27.355", "Si 1.513 4.504 27.958", "C 1.512 4.503 29.845", "Si -0.033 0.048 30.612", "C 4.602 0.927 17.270", "Si -0.015 1.815 17.898", "C -0.017 1.816 19.783", "Si 1.521 2.705 20.417", "C 1.519 2.706 22.307", "Si -0.019 1.818 22.936", "C -0.020 1.820 24.822", "Si 4.593 0.930 25.439", "C 4.591 0.932 27.322", "Si -0.041 1.811 27.958", "C -0.042 1.813 29.844", "Si 1.511 2.710 30.143", "Ti 1.507 4.572 32.949", "C 3.050 3.607 33.990", "Ti 3.038 0.048 35.351", "C 1.507 4.490 36.540", "Ti 1.506 0.944 37.794", "Ti -0.101 1.788 32.951", "C 1.506 0.932 33.990", "Ti -1.573 2.723 35.352", "C -0.030 1.829 36.540", "Ti 3.041 3.603 37.794", "C 3.064 3.592 17.271", "Si -1.553 4.481 17.899", "C -1.556 4.481 19.784", "Si 3.060 0.039 20.418", "C 3.058 0.041 22.309", "Si -1.559 4.483 22.936", "C -1.561 4.484 24.819", "Si 3.059 3.598 25.461", "C 3.059 3.600 27.355", "Si -1.564 4.486 28.029", "C -1.566 4.487 29.920", "Si 3.055 0.048 30.611", "C 1.525 0.927 17.271", "Si 3.063 1.815 17.898", "C 3.061 1.816 19.783", "Si -1.556 2.704 20.418", "C -1.559 2.705 22.309", "Si 3.056 1.818 22.936", "C 3.053 1.820 24.822", "Si 1.516 0.925 25.461", "C 1.514 0.925 27.355", "Si 3.068 1.811 27.958", "C 3.064 1.814 29.844", "Si -1.567 2.704 30.612", "Ti -1.571 4.491 32.873", "C -0.037 3.606 33.991", "Ti -0.028 0.048 35.351", "C -1.570 4.492 36.540", "Ti 4.584 0.939 37.795", "Ti 3.116 1.787 32.949", "C 4.584 0.938 34.075", "Ti 1.505 2.716 35.329", "C 3.043 1.829 36.541", "Ti -0.029 3.603 37.793", "C 1.510 2.714 39.037", "Ti -1.566 4.490 40.261", "C 3.048 0.049 39.036", "Ti -0.028 1.825 40.264", "C -1.568 2.715 39.036", "Ti 1.512 4.491 40.264", "C -0.029 0.049 39.036", "Ti 3.051 1.825 40.264", "C -0.023 3.600 41.528", "Ti -0.016 0.043 42.745", "C -1.554 4.485 44.020", "Ti 4.611 0.926 45.233", "C -0.009 0.040 46.514", "Ti 3.076 1.813 47.732", "C 4.615 0.925 48.978", "C 1.516 0.935 41.528", "Ti -1.556 2.709 42.745", "C -0.015 1.820 44.020", "Ti 3.072 3.591 45.233", "C -1.548 2.705 46.514", "Ti 1.538 4.478 47.732", "C 3.077 3.590 48.978", "C 3.055 3.600 41.527", "Ti 3.060 0.043 42.745", "C 1.524 4.485 44.020", "Ti 1.533 0.926 45.234", "C 3.069 0.040 46.514", "Ti -0.001 1.813 47.732", "C 1.538 0.925 48.978", "C 4.594 0.935 41.527", "Ti 1.522 2.709 42.744", "C 3.062 1.820 44.020", "Ti -0.006 3.591 45.233", "C 1.530 2.705 46.514", "Ti -1.540 4.478 47.732", "C -0.001 3.590 48.978", "F 1.508 2.711 31.839"]}, "notes_on_the_results": {"warnings": ["The clean cell has a built-in field, so its band edges are followed to the boundary, and in r²SCAN its barriers change by 0.02 eV for each Å by which that is placed differently.", "In r²SCAN the segregation energy from 4H-SiC changes by +0.98 eV at the lower density, so the main value isn't a lone dopant's.", "In r²SCAN the segregation energy from TiC changes by +1.03 eV at the lower density, so the main value isn't a lone dopant's."]}, "run_times": ["r²SCAN relaxation in our DFT code, 39 runs (140 to 141 atoms): 104 to 1,331 s each on 16 vCPUs (AMD EPYC, Intel Xeon).", "search of the dopant's sites with the learned potential PET-MAD (140 atoms): 306 s on 16 vCPUs (Intel Xeon).", "r²SCAN single point in our DFT code, 16 runs (140 to 141 atoms): 105 to 482 s each on 16 vCPUs (AMD EPYC, Intel Xeon).", "HSE06 single point in our DFT code, 8 runs (140 to 141 atoms): 223 to 533 s each on 32 vCPUs (AMD EPYC).", "r²SCAN relaxation in our DFT code, 4 runs (560 to 561 atoms): 192 to 1,287 s each on 32 vCPUs (AMD EPYC).", "r²SCAN single point in our DFT code, 4 runs (560 to 561 atoms): 202 to 800 s each on 32 vCPUs (AMD EPYC).", "r²SCAN band edges of a bulk crystal in our DFT code, 2 runs (8 atoms): 7 s each on 16 vCPUs (AMD EPYC).", "HSE06 band edges of a bulk crystal in our DFT code (8 atoms): 13 s on 16 vCPUs (AMD EPYC)."]}